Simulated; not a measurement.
{"formula": "Nb2V3Rh", "space_group": "P6_3/mmc", "property": "electric field gradients and quadrupole couplings", "method": {"name": "r²SCAN", "program": "dft", "known_error": "In our tests on 74 crystals, 83 quadrupole couplings of various elements lay typically 10% from the measured ones, and within 25% four times in five, though small ones can be far off."}, "notes": ["The gradients are for atoms at rest. Vzz is the tensor's principal value of largest size. A coupling is the size of eQVzz/h, for the isotope's tabulated quadrupole moment Q (Stone, IAEA, INDC(NDS)-0833, 2021)."], "caution": "Some of these results are doubtful; see the notes after them.", "values": {"sites": {"Nb": {"Vzz_1e21_V_per_m2": -0.96, "asymmetry": 0.0, "Vzz_axis": "along c (towards a neighbouring Nb)", "isotope": "93Nb", "quadrupole_coupling_size_MHz": 7.47, "highest_NQR_line_MHz": 1.24}, "V": {"Vzz_1e21_V_per_m2": -2.8, "asymmetry": 0.43, "isotope": "51V", "quadrupole_coupling_size_MHz": 3.52, "highest_NQR_line_MHz": 0.741}, "Rh": {"Vzz_1e21_V_per_m2": -1.92, "asymmetry": 0.0}}}, "structure": {"cell": {"a": 5.008, "c": 8.356}, "sites": [["Nb", "4f", "1/3", "2/3", 0.0565], ["V", "6h", 0.8283, 0.6566, 0.25], ["Rh", "2a", 0, 0, 0]], "relaxed_in": "r²SCAN", "starting_structure": "a guess, made by putting other elements into another crystal's structure, and relaxing or resizing it with learned potentials"}, "ground_state": {"method": "r²SCAN", "program": "dft", "energy_above_hull_meV_per_atom": 0, "magnetic_order": "none"}, "notes_on_the_results": {"notes": ["By Löwdin's projections, Nb's d orbitals hold 4.30 electrons, and dxy + dx²−y² − (dxz + dyz)/2 − dz² is −0.06, with z along the axis of Vzz. These counts move charge from anions to cations, so they compare only between sites with like neighbours, and to about 0.03 electron. A positive imbalance makes Vzz more positive, but uneven p orbitals, which aren't counted, often outweigh it.", "At V and Rh, a coarser mesh of k-points may change the gradient by up to a quarter, or by 0.04 × 10²¹ V/m² where it is small."]}, "run_times": {"this_property": ["r²SCAN single point with electric field gradients (12 atoms, 1,352 k-points): 10 s on 16 vCPUs (AMD EPYC).", "r²SCAN single point with electric field gradients (12 atoms, 600 k-points): 19 s on 4 vCPUs (AMD EPYC).", "r²SCAN single point (12 atoms, 600 k-points): 23 s on 4 vCPUs (AMD EPYC).", "Together these used 5.5 vCPU-minutes."]}}